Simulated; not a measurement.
{"formula": "Y3Fe5O12", "space_group": "Ia-3d", "property": "relaxed structure and ground state", "method": {"name": "RPBE", "program": "dft", "in_general": "The crystal is relaxed with density functional theory in a plane-wave PAW code, using RPBE, a GGA functional, with spin. DFT starts from a learned potential's guess (PET-MAD or PET-OMat) where that lies near the starting structure, and from the starting structure too where the guess goes far. A few collinear magnetic orders are tried wherever a moment survives, and the relaxation keeps the starting symmetry unless such an order lowers it. All this is at 0 K, for perfectly ordered crystals, without zero-point energy, spin–orbit coupling, a Hubbard U or long-range dispersion forces."}, "structure": {"cell": {"a": 12.547}, "sites": [["Y", "24c", 0.125, 0, 0.25], ["Fe", "16a", 0, 0, 0], ["Fe", "24d", 0.375, 0, 0.25], ["O", "96h", 0.0268, 0.0558, 0.651]], "relaxed_in": "RPBE", "starting_structure": "a measured one from the Crystallography Open Database", "before_relaxation": {"space_group": "Ia-3d", "cell": {"a": 12.375}, "sites": [["Y", "24c", 0.125, 0, 0.25], ["Fe", "16a", 0, 0, 0], ["Fe", "24d", 0.375, 0, 0.25], ["O", "96h", 0.0269, 0.057, 0.6501]]}}, "values": {"volume_Å3_per_atom": 12.34, "density_g_per_cm3": 4.96, "formation_energy_eV_per_atom": -2.042, "band_gap_eV": 0.83, "least_direct_gap_eV": 0.86, "magnetic_order": "ferrimagnetic", "net_spin_moment_μB_per_formula_unit": 5.0, "largest_atomic_spin_moment_μB": 3.63}, "measured": ["Measured at an unlisted temperature: a = 12.375 Å (Nakatsuka et al., Acta Crystallographica B, 1995; COD 2101364). The relaxed volume is 4.2% larger. In the measured cell, the relaxed fractional coordinates put every atom within 0.02 Å of its measured place."], "notes_on_the_results": {"notes": ["Relaxed Y₃Fe₅O₁₂: space group Ia-3d, 80 atoms in the primitive cell, 12.34 Å³ per atom, 4.96 g/cm³", "Neighbours: Y has 8 O (4 at 2.38 and 4 at 2.48 Å). Fe1 has 6 O at 2.05 Å [FeO₆ octahedron, angles 84 to 96°]. Fe2 has 4 O at 1.88 Å [FeO₄ tetrahedron, angles 98 to 115°]. O has 2 Fe at 1.88 and 2.05 Å (126° apart) and 2 Y at 2.38 and 2.48 Å. The shortest Y–Fe distance is 3.14 Å, Fe–Fe 3.51 Å and Y–Y 3.84 Å.", "Formation energy: −2.042 eV per atom, from hcp Y (space group P6_3/mmc), ferromagnetic bcc Fe (space group Im-3m) and O₂ molecules.", "Magnetism: ferrimagnetic, with a net moment of 5.00 μB per formula unit (μ₀M = 0.236 T). Spins are opposed in all of the Fe1–Fe2 pairs at 3.51 Å and in none of the Fe2–Fe2 pairs at 3.84 Å. The moments within atomic spheres, whose radii are about 0.4 of each atom's shortest bond and so grow with it, are Fe1 −3.63, Fe2 3.39, O 0.08 μB.", "This is the lowest state found from 79 collinear starts. On the structure relaxed from parallel spins, rougher runs with fewer k-points give the states these energies in meV per Fe, by the share of pairs that are opposed: this order (all of Fe1–Fe2 at 3.53 Å and none of Fe1–Fe1 at 5.47 Å), −352; 5/6 of Fe1–Fe2 at 3.53 Å and 1/4 of Fe1–Fe1 at 5.47 Å, −310; 3/4 of Fe1–Fe2 at 3.53 Å and 5/8 of Fe1–Fe1 at 5.47 Å, −291; parallel, 0. With each relaxed and with the full k-points, this state lies 372 meV per Fe below parallel spins. The list leaves out further states, from −288 up. In the list, the state at 0 is a metal.", "Band gap (RPBE): 0.83 eV, from the top of the valence bands at Γ in the majority spin to the bottom of the conduction bands at Γ in the other. The least direct gap within one spin is 0.86 eV, at Γ."]}, "run_times": {"this_calculation": ["The learned potential PET-OMat, first guess at the structure, which DFT may not use (80 atoms): 10 s on 4 vCPUs (Intel Xeon).", "RPBE single point, 82 runs (spin-polarised): from 26 s (80 atoms, 3×3×3 k-mesh, light settings) to 22 min (160 atoms, 16 k-points, light settings) on 16 vCPUs, summing to 3.7 h.", "RPBE single point (80 atoms, 3×3×3 k-mesh, light settings): 38 s on 4 vCPUs (Intel Xeon).", "RPBE relaxation, 3 runs (spin-polarised): from 4.7 min (80 atoms, 3×3×3 k-mesh, 6 steps) to 10 h (160 atoms, 16 k-points, 11 steps) on 16 vCPUs, summing to 11 h.", "RPBE single point with band energies, 3 runs (80 atoms, 4×4×4 k-mesh, spin-polarised): from 1.7 min (bands at 2 k-points) to 2.1 min (bands at 22 k-points) on 16 vCPUs (AMD EPYC), summing to 5.9 min.", "Together these used 232 vCPU-hours."]}}